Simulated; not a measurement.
{"material": "amorphous W₈₀La₂₀", "nominal_atomic_percent": {"La": 20.0, "W": 80.0}, "how_its_cells_were_made": "The learned potential PET-MAD-S 1.6 cooled 6 melts of about 100 atoms (starting temperature 2800 to 2900 K) at 22 to 66 K/ps, with its pressure corrected to DFT's, to 45% of their starting temperature, and then to 300 K in a few ps. VASP, in r²SCAN at one k-point, without spin, then relaxed each glass's atoms and volume at 0 K. So fast a quench leaves more disorder than a real glass has, and the composition may really crystallise or unmix.", "caution": "Some of these results are doubtful; see the notes after them.", "cell": "Number 4 of 6. One cell's values scatter about the glass's.", "atoms_in_the_cell": {"La": 20, "W": 80}, "structure": {"method": "A learned potential's quench, relaxed in r²SCAN by VASP.", "cubic_cell_side_angstrom": 12.895, "positions_angstrom": {"La": [[8.37, 6.67, 2.04], [5.14, 12.4, 0.64], [3.8, 2.4, 12.52], [8.26, 3.36, 1.73], [10.93, 2.11, 4.18], [5.24, 5.93, 3.25], [0.66, 0.37, 0.87], [5.74, 9.96, 3.48], [8.16, 9.13, 12.68], [5.2, 5.22, 0.1], [1.33, 3.21, 2.68], [4.77, 8.77, 0.24], [4.32, 2.43, 4.52], [7.28, 0.1, 5.26], [1.07, 9.21, 12.73], [10.81, 10.48, 2.56], [8.91, 12.88, 0.73], [2.05, 6.49, 2.24], [1.05, 12.57, 4.35], [1.96, 9.82, 3.14]], "W": [[12.47, 9.58, 5.15], [7.09, 0.66, 8.64], [10.65, 10.67, 11.87], [7.15, 7.34, 5.43], [9.53, 2.66, 11.64], [1.43, 7.47, 5.22], [12.03, 7.48, 3.31], [0.77, 2.04, 11.07], [11.77, 6.88, 6.08], [8.5, 11.17, 7.81], [12.89, 5.1, 4.59], [10.19, 5.17, 4.36], [8.72, 6.95, 9.94], [2.37, 4.6, 9.96], [2.94, 1.7, 9.43], [10.82, 9.46, 7.2], [7.69, 4.84, 5.19], [11.07, 7.85, 0.88], [11.27, 7.04, 8.72], [9.17, 0.08, 10.29], [4.51, 10.5, 10.65], [9.42, 5.95, 6.96], [9.53, 9.61, 9.74], [9.6, 0.79, 7.45], [0.89, 5.53, 7.5], [12.25, 1.0, 6.91], [7.38, 5.17, 8.45], [11.07, 11.94, 8.85], [6.27, 3.17, 7.21], [5.45, 2.87, 9.74], [3.81, 7.73, 10.32], [10.02, 4.65, 9.53], [1.07, 4.03, 12.61], [3.0, 11.88, 8.46], [4.3, 9.39, 8.04], [12.22, 9.64, 9.71], [8.32, 2.69, 9.23], [0.75, 2.9, 8.41], [6.46, 9.78, 6.39], [10.81, 11.8, 5.88], [2.43, 6.22, 11.96], [3.32, 3.7, 7.49], [0.1, 11.58, 11.35], [12.58, 6.14, 12.8], [2.71, 5.2, 5.4], [4.93, 0.24, 10.28], [12.56, 4.73, 10.24], [11.18, 2.19, 9.24], [2.61, 12.35, 11.17], [0.57, 0.18, 9.26], [11.59, 4.21, 7.17], [6.69, 9.23, 9.63], [9.77, 7.78, 4.65], [6.33, 6.9, 10.88], [4.18, 11.64, 6.04], [5.97, 7.38, 8.02], [0.29, 11.19, 7.35], [1.99, 9.65, 9.45], [8.81, 10.14, 5.3], [4.69, 1.1, 7.42], [0.95, 7.14, 10.06], [11.43, 5.08, 2.08], [4.86, 5.27, 9.31], [7.51, 4.49, 11.21], [2.34, 9.85, 6.32], [2.96, 7.04, 7.87], [5.2, 5.5, 6.36], [4.19, 7.94, 5.64], [11.54, 3.24, 0.19], [7.04, 11.55, 10.82], [11.38, 0.73, 11.46], [11.07, 7.7, 11.21], [5.77, 11.5, 8.22], [9.93, 5.38, 12.2], [7.11, 1.51, 11.48], [2.1, 0.91, 6.87], [1.07, 2.98, 5.73], [8.48, 8.27, 7.57], [9.14, 3.25, 6.8], [0.52, 8.37, 7.59]]}}, "density": {"method": "The volume that VASP's r²SCAN gave after the learned potential's quench.", "known_error": "Against 31 measured amorphous metals it was 3% high on average, and its root-mean-square error in a change was 9%.", "g_per_cm3": 13.5}, "resistivity": {"method": "Calculated by the Kubo–Greenwood formula, in r²SCAN without spin, by our plane-wave PAW DFT code, at 500 eV on a shifted 3×3×3 mesh. The formula's delta function is broadened to a half-width of 0.1 eV at 1/e of its height. The conductivity is averaged over the axes. The structure is VASP's relaxed one, with no thermal motion, so the temperature enters only by the Fermi function. Spin–orbit coupling, localisation beyond the cell, and a real sample's impurities, voids and surfaces are left out.", "known_error": "It narrowly missed our bar on 93 measured amorphous metals with under 40% of Mn, Fe and Co. It was about 10% low on average, and the root-mean-square error of the logarithm was 26% (32% among films), against 53% for one constant. By a split made afterwards, the 71 that are based on transition metals give 21% against 28%, with 83% of clearly different pairs in the right order, where our bar is 85%. All ten that measure over 300 µΩ cm came out at 0.4 to 0.7 of that. Only one of the 93 held nitrogen, and none was a boride or phosphide of an early transition metal.", "cautions": ["Some of these results are doubtful; see the notes after them."], "at_300_k_microohm_cm": 152.0, "at_other_broadenings_microohm_cm": {"0.05 eV": 161.0, "0.2 eV": 149.0, "0.4 eV": 146.0}, "notes_on_the_results": {"cautions": ["In this cell, the program found no broadening at which the conductivity is level at 300 K.", "Among the checked alloys that were calculated at 100 to 200 µΩ cm, one constant did as well as this method (22%), so a small difference from another such alloy may not be real."]}}, "density_of_states": {"method": "Our sums over the same levels, in r²SCAN without spin, by our plane-wave PAW DFT code, each broadened by exp(−x²/s²) with s = 0.15 eV, and counting both spins.", "known_error": "It wasn't checked against measurements. A measured Sommerfeld coefficient is larger than the bare one, by the electrons' coupling to vibrations and spins.", "at_the_fermi_level_per_ev_and_atom": 0.85}, "notes_on_the_results": {"caution": ["Some or all of this alloy's cells have partly unmixed, into domains about as wide as a cell. So the values can depend on the cell's size, and needn't be a uniform glass's."]}, "run_times": ["r²SCAN ground state and Kubo–Greenwood sums in our DFT code (100 atoms): 547 s on 16 vCPUs (AMD EPYC)."]}